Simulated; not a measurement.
{"formula": "K2HgSnTe2Se2", "space_group": "Fmm2", "property": "band gap", "method": {"name": "HSE06, without phonons or spin–orbit coupling, but for the values that name the coupling", "program": "dft", "known_error": "In our tests on 150 semiconductors to which it gave 1 to 4 eV, HSE06 missed the measured gap by 0.3 eV on average, and was up to about 1 eV too narrow in ionic ones."}, "notes": ["HSE06's band edges were sought on its k-mesh, at points where the ground state's bands lie at or near their edges, and where its own levels pointed to a narrower gap. So a place that symmetry doesn't fix is usually taken from those bands, and is only rough.", "The change that spin–orbit coupling makes to the gap is from HSE06 made self-consistent with it.", "Coordinates of k are in the reciprocal axes of the conventional cell."], "structure": {"cell": {"a": 11.694, "b": 11.849, "c": 7.205}, "sites": [["K", "8b", 0.25, 0.25, 0], ["Hg", "4a", 0, 0, 0.0083], ["Sn", "4a", 0, 0, 0.4905], ["Te", "8d", 0.1806, 0, 0.7409], ["Se", "8c", 0, 0.1694, 0.2712]], "relaxed_in": "r²SCAN+rVV10", "starting_structure": "a calculated one from the Open Quantum Materials Database"}, "values": {"band_gap_eV": 1.64, "gap_type": "indirect", "valence_top_at": "near k = (0, 0.15, 0.79)", "conduction_bottom_at": "zone-boundary point k = (1, 1, 0)", "least_direct_gap_eV": 1.69, "least_direct_gap_at": "zone-boundary point k = (1, 1, 0)", "band_gap_with_spin_orbit_eV": 1.6, "least_direct_gap_with_spin_orbit_eV": 1.69}, "ground_state": {"method": "r²SCAN+rVV10", "program": "dft", "energy_above_hull_meV_per_atom": 14, "band_gap_eV": 1.19, "band_gap_with_spin_orbit_eV": 1.14, "magnetic_order": "none"}, "notes_on_the_results": {"notes": ["At their nearest, the two edges' k-points lie 0.20 Å⁻¹ apart."]}, "run_times": {"this_property": ["HSE06 single point with band energies, 2 runs (8 atoms): 30 s (3×3×3 k-mesh, bands at 3 k-points) and 31 s (4×4×4 k-mesh, bands at 4 k-points) on 16 vCPUs (Intel Xeon).", "HSE06+SOC single point with band energies (8 atoms, 3×3×3 k-mesh, bands at 3 k-points): 5.2 min on 16 vCPUs (Intel Xeon).", "Together these used 1.7 vCPU-hours."]}}